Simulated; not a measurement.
{"formula": "In4Se", "space_group": "I4/m", "property": "electric field gradients and quadrupole couplings", "method": {"name": "r²SCAN+rVV10", "program": "dft", "known_error": "In our tests on 74 crystals, 83 quadrupole couplings of various elements lay typically 10% from the measured ones, and within 25% four times in five, though small ones can be far off."}, "notes": ["The gradients are for atoms at rest. Vzz is the tensor's principal value of largest size. A coupling is the size of eQVzz/h, for the isotope's tabulated quadrupole moment Q (Stone, IAEA, INDC(NDS)-0833, 2021).", "Spin–orbit coupling is left out, which can move the gradients at and beside In. In our tests it moved some heavy elements' by next to nothing, and Bi's in Bi₂Se₃ by over half."], "caution": "Some of these results are doubtful; see the notes after them.", "structure": {"cell": {"a": 8.208, "c": 3.774}, "sites": [["In", "8h", 0.2182, 0.4114, 0], ["Se", "2a", 0, 0, 0]], "relaxed_in": "r²SCAN+rVV10", "starting_structure": "a calculated one from the Alexandria database"}, "values": {"sites": {"In": {"Vzz_1e21_V_per_m2": -3.97, "asymmetry": 0.49, "Vzz_axis": "at right angles to c", "isotope": "115In", "quadrupole_coupling_size_MHz": 74.2, "highest_NQR_line_MHz": 12.1}, "Se": {"Vzz_1e21_V_per_m2": -0.56, "asymmetry": 0.0}}}, "ground_state": {"method": "r²SCAN+rVV10", "program": "dft", "energy_above_hull_meV_per_atom": 115, "magnetic_order": "none"}, "notes_on_the_results": {"notes": ["By Löwdin's projections, In's p orbital along the axis of Vzz holds 0.57 electrons, and the two across it 0.49 each on average. These counts move charge from anions to cations, so they compare only between sites with like neighbours, and to about 0.03 electron. In our tests an imbalance of under 0.2 electron followed the gradient poorly.", "At Se, a coarser mesh of k-points may change the gradient by up to a quarter, or by 0.04 × 10²¹ V/m² where it is small."]}, "run_times": {"this_property": ["r²SCAN+rVV10 single point with electric field gradients, 2 runs (5 atoms): 8 s (3,000 k-points) and 12 s (1,440 k-points) on 16 vCPUs (AMD EPYC).", "r²SCAN+rVV10 single point (5 atoms, 648 k-points): 18 s on 4 vCPUs (AMD EPYC).", "Together these used 6.5 vCPU-minutes."]}}